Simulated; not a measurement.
{"material": "amorphous Ca₀.₆Er₀.₄O₁.₀₃N₀.₁₁ on 4H-SiC", "family": "amorphous insulators on GaN and silicon carbide", "design": {"channel": "4H-SiC", "host": "Ca", "guest": "Er", "share": 0.4, "nitrogen": 0.1}, "what": "one periodic stack of amorphous Ca₀.₆Er₀.₄O₁.₀₃N₀.₁₁ and 4H-SiC(0001), with two interfaces", "formula": "Ca27Er18C120H24N6O57Si120", "method": "Quenched from the melt with the learned potential PET-MAD, and partly relaxed in r²SCAN (our DFT code) with the channel's inner planes held. The barriers use this stack's line-up, HSE06 edges for the channel, and dielectric-dependent PBE0 edges for the vibrating glass. The channel is two mirrored halves, whose backs are capped with hydrogen and face each other across a gap.", "check_against_measurements": {"summary": "Barriers for holes were compared with 18 photoemission values from three groups, mostly of simple oxides on GaN. A change of insulator within one group's values was 0.63 eV off, against 1.03 eV for predicting no change, but among the metal oxides alone it was hardly better than predicting no change. Barriers for electrons failed the same check (1.6 eV off, no better than no change), and oxynitrides, the interface's own dipole and the other properties are unchecked.", "properties": {"barrier for holes": {"bar": "missed, with an error in a change of 0.63 eV, where 0.5 was allowed and predicting no change gives 1.03", "least_change_taken_as_resolved": "0.65 eV"}}, "failed": {"barrier for electrons": "an error in a change of 1.63 eV, against a bar of 0.50 and 1.60 for predicting no change"}}, "known_limit": "Against 12 measured cases on GaN and SiC, ten of this method's conduction edges were within about 0.8 eV, as often high as low. MgO's was about 3 eV too low, and that of an oxide of Al and Ti 1.5 eV too high. So a change in the barrier for electrons between insulators was no better than predicting none. Where our DFT code holds a lanthanide's 4f shell in the core, it uses pslibrary's PAW files with an added f projector. That projector was set by agreement with VASP, so a repeat in VASP isn't wholly independent.", "caveats": ["The learned potential treated Er as Y. DFT has Er with its 4f shell in the core, so the edges leave out any 4f levels.", "By our own rule, a cell is partly crystallised if its cations' strongest Bragg peak is over half a perfect crystal's. Glassy ones have 0.15 to 0.4 of it, and some lie between.", "The hybrid's gaps of these glasses can miss those of real films by about 2 eV either way. Silica's is 9.9 eV against a measured 8.9 (Afanas'ev and Stesmans, 2000), and MgO's barriers on GaN are 2.3 eV for holes and 0.1 for electrons, against a measured 1.2 and 2.8 (Supardan and colleagues, 2019)."], "quench_ps": 13.8, "partly_crystallised": false, "strongest_bragg_peak_of_the_cations": 0.363, "barriers_ev": {"electrons": -0.563, "holes": 1.15}, "r2scan_gap_at_one_k_point_ev": 0.999, "largest_force_left_ev_angstrom": 0.262, "structure_from_learned_potential": {"lattice_angstrom": [[9.228, 5.328, 0.0], [-9.228, 5.328, 0.0], [0.0, 0.0, 51.228]], "sites_fractional": [["Si", 0.9947, 0.4959, 0.5357], ["Si", 0.1723, 0.8326, 0.5363], ["Si", 0.998, 0.0038, 0.5357], ["Si", 0.1757, 0.3435, 0.5347], ["Si", 0.3338, 0.6713, 0.5352], ["Si", 0.3286, 0.1614, 0.5357], ["Si", 0.5061, 0.5017, 0.5376], ["Si", 0.6665, 0.8306, 0.5311], ["Si", 0.5182, 0.0034, 0.5357], ["Si", 0.6621, 0.3347, 0.5377], ["Si", 0.8434, 0.6744, 0.535], ["Si", 0.84, 0.1718, 0.5357], ["C", 0.1641, 0.6645, 0.5229], ["C", 0.3416, 0.9991, 0.5242], ["C", 0.1657, 0.1685, 0.523], ["C", 0.342, 0.508, 0.5228], ["C", 0.5015, 0.8332, 0.5216], ["C", 0.4957, 0.3313, 0.5234], ["C", 0.6718, 0.6664, 0.5226], ["C", 0.8327, 0.0018, 0.5224], ["C", 0.6743, 0.1733, 0.5232], ["C", 0.8316, 0.5013, 0.5232], ["C", 0.0087, 0.8414, 0.523], ["C", 0.0037, 0.3349, 0.5225], ["Si", 0.1656, 0.6659, 0.4862], ["Si", 0.3352, 1.0, 0.4867], ["Si", 0.1666, 0.167, 0.4862], ["Si", 0.3352, 0.5014, 0.4863], ["Si", 0.4998, 0.8331, 0.4853], ["Si", 0.4989, 0.3329, 0.4867], ["Si", 0.667, 0.6657, 0.4858], ["Si", 0.8333, 0.0006, 0.4855], ["Si", 0.668, 0.1685, 0.4864], ["Si", 0.8326, 0.4999, 0.4865], ["Si", 0.0021, 0.8349, 0.4862], ["Si", 0.0003, 0.3336, 0.486], ["C", 0.1667, 0.5, 0.4736], ["C", 0.3333, 0.8333, 0.4736], ["C", 0.1667, 1.0, 0.4736], ["C", 0.3333, 0.3333, 0.4736], ["C", 0.5, 0.6667, 0.4736], ["C", 0.5, 0.1667, 0.4736], ["C", 0.6667, 0.5, 0.4736], ["C", 0.8333, 0.8333, 0.4736], ["C", 0.6667, 1.0, 0.4736], ["C", 0.8333, 0.3333, 0.4736], ["C", 0.0, 0.6667, 0.4736], ["C", 0.0, 0.1667, 0.4736], ["Si", 0.1667, 0.5, 0.4366], ["Si", 0.3333, 0.8333, 0.4366], ["Si", 0.1667, 1.0, 0.4366], ["Si", 0.3333, 0.3333, 0.4366], ["Si", 0.5, 0.6667, 0.4366], ["Si", 0.5, 0.1667, 0.4366], ["Si", 0.6667, 0.5, 0.4366], ["Si", 0.8333, 0.8333, 0.4366], ["Si", 0.6667, 1.0, 0.4366], ["Si", 0.8333, 0.3333, 0.4366], ["Si", 0.0, 0.6667, 0.4366], ["Si", 0.0, 0.1667, 0.4366], ["C", 0.1667, 0.6667, 0.4243], ["C", 0.3333, 0.0, 0.4243], ["C", 0.1667, 0.1667, 0.4243], ["C", 0.3333, 0.5, 0.4243], ["C", 0.5, 0.8333, 0.4243], ["C", 0.5, 0.3333, 0.4243], ["C", 0.6667, 0.6667, 0.4243], ["C", 0.8333, 0.0, 0.4243], ["C", 0.6667, 0.1667, 0.4243], ["C", 0.8333, 0.5, 0.4243], ["C", 0.0, 0.8333, 0.4243], ["C", 0.0, 0.3333, 0.4243], ["Si", 0.1667, 0.6667, 0.3875], ["Si", 0.3333, 0.0, 0.3875], ["Si", 0.1667, 0.1667, 0.3875], ["Si", 0.3333, 0.5, 0.3875], ["Si", 0.5, 0.8333, 0.3875], ["Si", 0.5, 0.3333, 0.3875], ["Si", 0.6667, 0.6667, 0.3875], ["Si", 0.8333, 0.0, 0.3875], ["Si", 0.6667, 0.1667, 0.3875], ["Si", 0.8333, 0.5, 0.3875], ["Si", 0.0, 0.8333, 0.3875], ["Si", 0.0, 0.3333, 0.3875], ["C", 1.0, 0.5, 0.3753], ["C", 0.1667, 0.8333, 0.3753], ["C", 0.0, 0.0, 0.3753], ["C", 0.1667, 0.3333, 0.3753], ["C", 0.3333, 0.6667, 0.3753], ["C", 0.3333, 0.1667, 0.3753], ["C", 0.5, 0.5, 0.3753], ["C", 0.6667, 0.8333, 0.3753], ["C", 0.5, 1.0, 0.3753], ["C", 0.6667, 0.3333, 0.3753], ["C", 0.8333, 0.6667, 0.3753], ["C", 0.8333, 0.1667, 0.3753], ["Si", 1.0, 0.5, 0.3383], ["Si", 0.1667, 0.8333, 0.3383], ["Si", 0.0, 0.0, 0.3383], ["Si", 0.1667, 0.3333, 0.3383], ["Si", 0.3333, 0.6667, 0.3383], ["Si", 0.3333, 0.1667, 0.3383], ["Si", 0.5, 0.5, 0.3383], ["Si", 0.6667, 0.8333, 0.3383], ["Si", 0.5, 1.0, 0.3383], ["Si", 0.6667, 0.3333, 0.3383], ["Si", 0.8333, 0.6667, 0.3383], ["Si", 0.8333, 0.1667, 0.3383], ["C", 0.1667, 0.6667, 0.326], ["C", 0.3333, 0.0, 0.326], ["C", 0.1667, 0.1667, 0.326], ["C", 0.3333, 0.5, 0.326], ["C", 0.5, 0.8333, 0.326], ["C", 0.5, 0.3333, 0.326], ["C", 0.6667, 0.6667, 0.326], ["C", 0.8333, 0.0, 0.326], ["C", 0.6667, 0.1667, 0.326], ["C", 0.8333, 0.5, 0.326], ["C", 0.0, 0.8333, 0.326], ["C", 0.0, 0.3333, 0.326], ["H", 0.1667, 0.6667, 0.3051], ["H", 0.3333, 0.0, 0.3051], ["H", 0.1667, 0.1667, 0.3051], ["H", 0.3333, 0.5, 0.3051], ["H", 0.5, 0.8333, 0.3051], ["H", 0.5, 0.3333, 0.3051], ["H", 0.6667, 0.6667, 0.3051], ["H", 0.8333, 0.0, 0.3051], ["H", 0.6667, 0.1667, 0.3051], ["H", 0.8333, 0.5, 0.3051], ["H", 0.0, 0.8333, 0.3051], ["H", 0.0, 0.3333, 0.3051], ["Si", 0.9961, 0.498, 0.9995], ["Si", 0.1734, 0.8315, 0.9989], ["Si", 0.0019, 0.0042, 0.9988], ["Si", 0.1649, 0.3322, 0.9991], ["Si", 0.3339, 0.6658, 0.9995], ["Si", 0.3338, 0.1646, 0.9986], ["Si", 0.5002, 0.4995, 0.9967], ["Si", 0.6665, 0.8362, 0.9988], ["Si", 0.5014, 0.0007, 0.0001], ["Si", 0.6665, 0.3379, 0.9988], ["Si", 0.8387, 0.6706, 0.998], ["Si", 0.8309, 0.1686, 0.0091], ["C", 0.1652, 0.6626, 0.0123], ["C", 0.3355, 0.0007, 0.0123], ["C", 0.1674, 0.1676, 0.0117], ["C", 0.3326, 0.4978, 0.0115], ["C", 0.5012, 0.8339, 0.0123], ["C", 0.499, 0.3334, 0.0115], ["C", 0.6689, 0.6693, 0.0105], ["C", 0.8334, 0.0007, 0.0125], ["C", 0.665, 0.1703, 0.0132], ["C", 0.8331, 0.5027, 0.0119], ["C", 0.0038, 0.8371, 0.011], ["C", 0.001, 0.3344, 0.0132], ["Si", 0.1663, 0.6661, 0.0488], ["Si", 0.3333, 0.0, 0.0488], ["Si", 0.1677, 0.1669, 0.0486], ["Si", 0.3336, 0.4993, 0.0484], ["Si", 0.4997, 0.8326, 0.0489], ["Si", 0.4996, 0.3338, 0.0483], ["Si", 0.6665, 0.6665, 0.048], ["Si", 0.8333, 0.9987, 0.0499], ["Si", 0.6652, 0.1675, 0.0501], ["Si", 0.8331, 0.5014, 0.0487], ["Si", 0.001, 0.834, 0.0482], ["Si", 0.0016, 0.3348, 0.0501], ["C", 0.1667, 0.5, 0.0613], ["C", 0.3333, 0.8333, 0.0613], ["C", 0.1667, 1.0, 0.0613], ["C", 0.3333, 0.3333, 0.0613], ["C", 0.5, 0.6667, 0.0613], ["C", 0.5, 0.1667, 0.0613], ["C", 0.6667, 0.5, 0.0613], ["C", 0.8333, 0.8333, 0.0613], ["C", 0.6667, 1.0, 0.0613], ["C", 0.8333, 0.3333, 0.0613], ["C", 0.0, 0.6667, 0.0613], ["C", 0.0, 0.1667, 0.0613], ["Si", 0.1667, 0.5, 0.0983], ["Si", 0.3333, 0.8333, 0.0983], ["Si", 0.1667, 1.0, 0.0983], ["Si", 0.3333, 0.3333, 0.0983], ["Si", 0.5, 0.6667, 0.0983], ["Si", 0.5, 0.1667, 0.0983], ["Si", 0.6667, 0.5, 0.0983], ["Si", 0.8333, 0.8333, 0.0983], ["Si", 0.6667, 1.0, 0.0983], ["Si", 0.8333, 0.3333, 0.0983], ["Si", 0.0, 0.6667, 0.0983], ["Si", 0.0, 0.1667, 0.0983], ["C", 0.1667, 0.6667, 0.1106], ["C", 0.3333, 0.0, 0.1106], ["C", 0.1667, 0.1667, 0.1106], ["C", 0.3333, 0.5, 0.1106], ["C", 0.5, 0.8333, 0.1106], ["C", 0.5, 0.3333, 0.1106], ["C", 0.6667, 0.6667, 0.1106], ["C", 0.8333, 0.0, 0.1106], ["C", 0.6667, 0.1667, 0.1106], ["C", 0.8333, 0.5, 0.1106], ["C", 0.0, 0.8333, 0.1106], ["C", 0.0, 0.3333, 0.1106], ["Si", 0.1667, 0.6667, 0.1475], ["Si", 0.3333, 0.0, 0.1475], ["Si", 0.1667, 0.1667, 0.1475], ["Si", 0.3333, 0.5, 0.1475], ["Si", 0.5, 0.8333, 0.1475], ["Si", 0.5, 0.3333, 0.1475], ["Si", 0.6667, 0.6667, 0.1475], ["Si", 0.8333, 0.0, 0.1475], ["Si", 0.6667, 0.1667, 0.1475], ["Si", 0.8333, 0.5, 0.1475], ["Si", 0.0, 0.8333, 0.1475], ["Si", 0.0, 0.3333, 0.1475], ["C", 1.0, 0.5, 0.1596], ["C", 0.1667, 0.8333, 0.1596], ["C", 0.0, 0.0, 0.1596], ["C", 0.1667, 0.3333, 0.1596], ["C", 0.3333, 0.6667, 0.1596], ["C", 0.3333, 0.1667, 0.1596], ["C", 0.5, 0.5, 0.1596], ["C", 0.6667, 0.8333, 0.1596], ["C", 0.5, 1.0, 0.1596], ["C", 0.6667, 0.3333, 0.1596], ["C", 0.8333, 0.6667, 0.1596], ["C", 0.8333, 0.1667, 0.1596], ["Si", 1.0, 0.5, 0.1966], ["Si", 0.1667, 0.8333, 0.1966], ["Si", 0.0, 0.0, 0.1966], ["Si", 0.1667, 0.3333, 0.1966], ["Si", 0.3333, 0.6667, 0.1966], ["Si", 0.3333, 0.1667, 0.1966], ["Si", 0.5, 0.5, 0.1966], ["Si", 0.6667, 0.8333, 0.1966], ["Si", 0.5, 1.0, 0.1966], ["Si", 0.6667, 0.3333, 0.1966], ["Si", 0.8333, 0.6667, 0.1966], ["Si", 0.8333, 0.1667, 0.1966], ["C", 0.1667, 0.6667, 0.2089], ["C", 0.3333, 0.0, 0.2089], ["C", 0.1667, 0.1667, 0.2089], ["C", 0.3333, 0.5, 0.2089], ["C", 0.5, 0.8333, 0.2089], ["C", 0.5, 0.3333, 0.2089], ["C", 0.6667, 0.6667, 0.2089], ["C", 0.8333, 0.0, 0.2089], ["C", 0.6667, 0.1667, 0.2089], ["C", 0.8333, 0.5, 0.2089], ["C", 0.0, 0.8333, 0.2089], ["C", 0.0, 0.3333, 0.2089], ["H", 0.1667, 0.6667, 0.2298], ["H", 0.3333, 0.0, 0.2298], ["H", 0.1667, 0.1667, 0.2298], ["H", 0.3333, 0.5, 0.2298], ["H", 0.5, 0.8333, 0.2298], ["H", 0.5, 0.3333, 0.2298], ["H", 0.6667, 0.6667, 0.2298], ["H", 0.8333, 0.0, 0.2298], ["H", 0.6667, 0.1667, 0.2298], ["H", 0.8333, 0.5, 0.2298], ["H", 0.0, 0.8333, 0.2298], ["H", 0.0, 0.3333, 0.2298], ["O", 0.9853, 0.042, 0.6249], ["Er", 0.8905, 0.8267, 0.6455], ["Er", 0.5125, 0.5002, 0.8914], ["Ca", 0.4901, 0.8429, 0.9422], ["Ca", 0.0795, 0.9225, 0.5921], ["Ca", 0.3746, 0.7222, 0.7779], ["O", 0.6808, 0.8578, 0.9668], ["Ca", 0.0641, 0.2268, 0.5949], ["O", 0.1884, 0.8263, 0.9681], ["O", 0.5067, 0.0722, 0.7356], ["O", 0.5562, 0.7241, 0.9089], ["Ca", 0.3699, 0.5505, 0.5902], ["Er", 0.3195, 0.3281, 0.9413], ["O", 0.0774, 0.9044, 0.9021], ["O", 0.6052, 0.1819, 0.8556], ["O", 0.9551, 0.7019, 0.6203], ["O", 0.0156, 0.3964, 0.6239], ["O", 0.0828, 0.6033, 0.9096], ["O", 0.1897, 0.7185, 0.6963], ["O", 0.1401, 0.3222, 0.9671], ["Ca", 0.0244, 0.8058, 0.7022], ["N", 0.5002, 0.4993, 0.9638], ["O", 0.1463, 0.6042, 0.7885], ["O", 0.6669, 0.386, 0.6238], ["O", 0.1665, 0.3673, 0.7364], ["N", 0.4745, 0.9688, 0.6763], ["O", 0.335, 0.6952, 0.5665], ["O", 0.2972, 0.3496, 0.6189], ["O", 0.2988, 0.4748, 0.9126], ["O", 0.2953, 0.1328, 0.5674], ["Ca", 0.3815, 0.1601, 0.7104], ["N", 0.3132, 0.7129, 0.6275], ["O", 0.4257, 0.5503, 0.7904], ["Ca", 0.5146, 0.1629, 0.9402], ["O", 0.8513, 0.6774, 0.9659], ["O", 0.9747, 0.4756, 0.5669], ["Ca", 0.8698, 0.4991, 0.6507], ["O", 0.5231, 0.0154, 0.9691], ["O", 0.8667, 0.7021, 0.5663], ["O", 0.4381, 0.9418, 0.9067], ["Er", 0.7237, 0.5807, 0.5958], ["Er", 0.7389, 0.9531, 0.5897], ["O", 0.9085, 0.5449, 0.8481], ["Ca", 0.7964, 0.2977, 0.5943], ["Er", 0.691, 0.3978, 0.8382], ["Er", 0.4083, 0.8653, 0.7142], ["O", 0.7648, 0.2075, 0.9242], ["O", 0.511, 0.8433, 0.8128], ["Er", 0.0499, 0.1655, 0.7108], ["O", 0.2074, 0.7934, 0.8648], ["Er", 0.2374, 0.477, 0.6438], ["O", 0.1778, 0.8261, 0.5685], ["Er", 0.3091, 0.6883, 0.8896], ["O", 0.4471, 0.2639, 0.6718], ["O", 0.3399, 0.6693, 0.9682], ["Ca", 0.7244, 0.1593, 0.7059], ["O", 0.8134, 0.6536, 0.6764], ["O", 0.6391, 0.2806, 0.7992], ["Ca", 0.8308, 0.4562, 0.9364], ["O", 0.3991, 0.6769, 0.7338], ["Er", 0.4902, 0.6376, 0.8278], ["Ca", 0.8832, 0.1486, 0.9529], ["N", 0.5271, 0.5117, 0.5706], ["Ca", 0.5695, 0.4961, 0.6854], ["Ca", 0.2256, 0.1599, 0.6499], ["Er", 0.9848, 0.6916, 0.8846], ["Ca", 0.1639, 0.5234, 0.9427], ["Ca", 0.5461, 0.8187, 0.6491], ["O", 0.6795, 0.0521, 0.6215], ["O", 0.104, 0.9194, 0.6644], ["Ca", 0.3877, 0.9049, 0.5934], ["O", 0.4222, 0.5997, 0.6755], ["O", 0.5755, 0.512, 0.8501], ["Ca", 0.1375, 0.6268, 0.832], ["O", 0.8279, 0.3105, 0.7421], ["O", 0.6937, 0.7621, 0.6178], ["Er", 0.6323, 0.2827, 0.7567], ["O", 0.3519, 0.0574, 0.6234], ["O", 0.5288, 0.378, 0.7311], ["N", 0.6424, 0.3284, 0.5702], ["O", 0.6685, 0.3322, 0.9676], ["Ca", 0.6573, 0.084, 0.8896], ["O", 0.843, 0.0486, 0.6917], ["Er", 0.45, 0.2792, 0.5942], ["Ca", 0.0619, 0.8835, 0.9448], ["Er", 0.2364, 0.5265, 0.7035], ["Ca", 0.4049, 0.471, 0.7515], ["Ca", 0.1044, 0.62, 0.5968], ["O", 0.9889, 0.0153, 0.9673], ["Ca", 0.031, 0.4101, 0.7658], ["O", 0.8538, 0.1665, 0.5679], ["O", 0.3276, 0.1581, 0.9667], ["O", 0.5617, 0.9935, 0.5662], ["Er", 0.5645, 0.1753, 0.6493], ["Er", 0.2615, 0.8492, 0.6548], ["O", 0.4256, 0.2735, 0.909], ["Ca", 0.5467, 0.0589, 0.8195], ["O", 0.1449, 0.0332, 0.7177], ["O", 0.9746, 0.007, 0.5675], ["N", 0.135, 0.3225, 0.6777], ["O", 0.74, 0.5762, 0.909], ["Ca", 0.2979, 0.0167, 0.8861], ["O", 0.7713, 0.285, 0.67], ["O", 0.9798, 0.4683, 0.9685], ["Ca", 0.9005, 0.1825, 0.6528], ["O", 0.3175, 0.5947, 0.8532], ["O", 0.1953, 0.3684, 0.5657], ["Er", 0.6748, 0.6769, 0.9421]]}, "structure_after_r2scan": {"lattice_angstrom": [[9.228, 5.328, 0.0], [-9.228, 5.328, 0.0], [0.0, 0.0, 51.228]], "sites_fractional": [["Si", 0.9909, 0.4921, 0.5355], ["Si", 0.1704, 0.8298, 0.5358], ["Si", 0.9985, 0.0026, 0.5349], ["Si", 0.1732, 0.3422, 0.5348], ["Si", 0.3306, 0.6678, 0.5352], ["Si", 0.3266, 0.1589, 0.5355], ["Si", 0.5005, 0.4981, 0.5374], ["Si", 0.6645, 0.8296, 0.527], ["Si", 0.5152, 0.0021, 0.5361], ["Si", 0.6598, 0.3346, 0.5383], ["Si", 0.842, 0.674, 0.5345], ["Si", 0.8367, 0.1678, 0.5362], ["C", 0.1617, 0.6615, 0.523], ["C", 0.3397, 0.9972, 0.5242], ["C", 0.1652, 0.1683, 0.523], ["C", 0.3392, 0.506, 0.5228], ["C", 0.4987, 0.8317, 0.5217], ["C", 0.494, 0.3293, 0.5237], ["C", 0.6688, 0.6645, 0.5229], ["C", 0.8314, 0.9997, 0.5224], ["C", 0.6723, 0.1724, 0.5239], ["C", 0.8292, 0.5005, 0.5233], ["C", 0.0073, 0.8396, 0.5228], ["C", 0.0008, 0.3316, 0.5228], ["Si", 0.1649, 0.6649, 0.4862], ["Si", 0.335, 0.9998, 0.4866], ["Si", 0.1668, 0.1671, 0.4861], ["Si", 0.3344, 0.5007, 0.4862], ["Si", 0.4988, 0.8328, 0.4848], ["Si", 0.4984, 0.3323, 0.4867], ["Si", 0.6663, 0.6649, 0.4852], ["Si", 0.8335, 0.0009, 0.4849], ["Si", 0.6679, 0.1691, 0.4867], ["Si", 0.8323, 0.4996, 0.4865], ["Si", 0.0024, 0.8346, 0.486], ["Si", 0.9997, 0.3331, 0.4861], ["C", 0.1667, 0.5, 0.4736], ["C", 0.3333, 0.8333, 0.4736], ["C", 0.1667, 1.0, 0.4736], ["C", 0.3333, 0.3333, 0.4736], ["C", 0.5, 0.6667, 0.4736], ["C", 0.5, 0.1667, 0.4736], ["C", 0.6667, 0.5, 0.4736], ["C", 0.8333, 0.8333, 0.4736], ["C", 0.6667, 1.0, 0.4736], ["C", 0.8333, 0.3333, 0.4736], ["C", 0.0, 0.6667, 0.4736], ["C", 0.0, 0.1667, 0.4736], ["Si", 0.1667, 0.5, 0.4366], ["Si", 0.3333, 0.8333, 0.4366], ["Si", 0.1667, 1.0, 0.4366], ["Si", 0.3333, 0.3333, 0.4366], ["Si", 0.5, 0.6667, 0.4366], ["Si", 0.5, 0.1667, 0.4366], ["Si", 0.6667, 0.5, 0.4366], ["Si", 0.8333, 0.8333, 0.4366], ["Si", 0.6667, 1.0, 0.4366], ["Si", 0.8333, 0.3333, 0.4366], ["Si", 0.0, 0.6667, 0.4366], ["Si", 0.0, 0.1667, 0.4366], ["C", 0.1667, 0.6667, 0.4243], ["C", 0.3333, 0.0, 0.4243], ["C", 0.1667, 0.1667, 0.4243], ["C", 0.3333, 0.5, 0.4243], ["C", 0.5, 0.8333, 0.4243], ["C", 0.5, 0.3333, 0.4243], ["C", 0.6667, 0.6667, 0.4243], ["C", 0.8333, 0.0, 0.4243], ["C", 0.6667, 0.1667, 0.4243], ["C", 0.8333, 0.5, 0.4243], ["C", 0.0, 0.8333, 0.4243], ["C", 0.0, 0.3333, 0.4243], ["Si", 0.1667, 0.6667, 0.3875], ["Si", 0.3333, 0.0, 0.3875], ["Si", 0.1667, 0.1667, 0.3875], ["Si", 0.3333, 0.5, 0.3875], ["Si", 0.5, 0.8333, 0.3875], ["Si", 0.5, 0.3333, 0.3875], ["Si", 0.6667, 0.6667, 0.3875], ["Si", 0.8333, 0.0, 0.3875], ["Si", 0.6667, 0.1667, 0.3875], ["Si", 0.8333, 0.5, 0.3875], ["Si", 0.0, 0.8333, 0.3875], ["Si", 0.0, 0.3333, 0.3875], ["C", 1.0, 0.5, 0.3753], ["C", 0.1667, 0.8333, 0.3753], ["C", 0.0, 0.0, 0.3753], ["C", 0.1667, 0.3333, 0.3753], ["C", 0.3333, 0.6667, 0.3753], ["C", 0.3333, 0.1667, 0.3753], ["C", 0.5, 0.5, 0.3753], ["C", 0.6667, 0.8333, 0.3753], ["C", 0.5, 1.0, 0.3753], ["C", 0.6667, 0.3333, 0.3753], ["C", 0.8333, 0.6667, 0.3753], ["C", 0.8333, 0.1667, 0.3753], ["Si", 1.0, 0.5, 0.3383], ["Si", 0.1667, 0.8333, 0.3383], ["Si", 0.0, 0.0, 0.3383], ["Si", 0.1667, 0.3333, 0.3383], ["Si", 0.3333, 0.6667, 0.3383], ["Si", 0.3333, 0.1667, 0.3383], ["Si", 0.5, 0.5, 0.3383], ["Si", 0.6667, 0.8333, 0.3383], ["Si", 0.5, 1.0, 0.3383], ["Si", 0.6667, 0.3333, 0.3383], ["Si", 0.8333, 0.6667, 0.3383], ["Si", 0.8333, 0.1667, 0.3383], ["C", 0.1667, 0.6667, 0.326], ["C", 0.3333, 0.0, 0.326], ["C", 0.1667, 0.1667, 0.326], ["C", 0.3333, 0.5, 0.326], ["C", 0.5, 0.8333, 0.326], ["C", 0.5, 0.3333, 0.326], ["C", 0.6667, 0.6667, 0.326], ["C", 0.8333, 0.0, 0.326], ["C", 0.6667, 0.1667, 0.326], ["C", 0.8333, 0.5, 0.326], ["C", 0.0, 0.8333, 0.326], ["C", 0.0, 0.3333, 0.326], ["H", 0.1667, 0.6667, 0.3051], ["H", 0.3333, 0.0, 0.3051], ["H", 0.1667, 0.1667, 0.3051], ["H", 0.3333, 0.5, 0.3051], ["H", 0.5, 0.8333, 0.3051], ["H", 0.5, 0.3333, 0.3051], ["H", 0.6667, 0.6667, 0.3051], ["H", 0.8333, 0.0, 0.3051], ["H", 0.6667, 0.1667, 0.3051], ["H", 0.8333, 0.5, 0.3051], ["H", 0.0, 0.8333, 0.3051], ["H", 0.0, 0.3333, 0.3051], ["Si", 0.9952, 0.4985, 0.0002], ["Si", 0.172, 0.832, 0.9986], ["Si", 0.9992, 0.0036, 0.9985], ["Si", 0.1657, 0.3324, 0.9994], ["Si", 0.3307, 0.6636, 0.9997], ["Si", 0.332, 0.1642, 0.9985], ["Si", 0.5005, 0.4999, 0.9969], ["Si", 0.662, 0.8322, 0.9996], ["Si", 0.4999, 0.9979, 1.0], ["Si", 0.6657, 0.3343, 0.999], ["Si", 0.8381, 0.6695, 0.9984], ["Si", 0.8329, 0.1698, 0.0101], ["C", 0.1642, 0.6634, 0.0123], ["C", 0.335, 0.0004, 0.0118], ["C", 0.1659, 0.1663, 0.0115], ["C", 0.3332, 0.498, 0.0116], ["C", 0.498, 0.8314, 0.0124], ["C", 0.4986, 0.3324, 0.0112], ["C", 0.6687, 0.6683, 0.0107], ["C", 0.8308, 0.9997, 0.0123], ["C", 0.6647, 0.1677, 0.013], ["C", 0.8311, 0.501, 0.012], ["C", 0.0027, 0.8368, 0.0108], ["C", 0.0017, 0.335, 0.0132], ["Si", 0.166, 0.6664, 0.0488], ["Si", 0.3332, 0.9998, 0.0486], ["Si", 0.1675, 0.1665, 0.0485], ["Si", 0.3339, 0.4992, 0.0484], ["Si", 0.4988, 0.832, 0.0489], ["Si", 0.4995, 0.3338, 0.0482], ["Si", 0.6662, 0.6661, 0.0481], ["Si", 0.8329, 0.9986, 0.05], ["Si", 0.665, 0.1669, 0.0502], ["Si", 0.8327, 0.5012, 0.0487], ["Si", 0.0012, 0.8341, 0.0481], ["Si", 0.0019, 0.3351, 0.0503], ["C", 0.1667, 0.5, 0.0613], ["C", 0.3333, 0.8333, 0.0613], ["C", 0.1667, 1.0, 0.0613], ["C", 0.3333, 0.3333, 0.0613], ["C", 0.5, 0.6667, 0.0613], ["C", 0.5, 0.1667, 0.0613], ["C", 0.6667, 0.5, 0.0613], ["C", 0.8333, 0.8333, 0.0613], ["C", 0.6667, 1.0, 0.0613], ["C", 0.8333, 0.3333, 0.0613], ["C", 0.0, 0.6667, 0.0613], ["C", 0.0, 0.1667, 0.0613], ["Si", 0.1667, 0.5, 0.0983], ["Si", 0.3333, 0.8333, 0.0983], ["Si", 0.1667, 1.0, 0.0983], ["Si", 0.3333, 0.3333, 0.0983], ["Si", 0.5, 0.6667, 0.0983], ["Si", 0.5, 0.1667, 0.0983], ["Si", 0.6667, 0.5, 0.0983], ["Si", 0.8333, 0.8333, 0.0983], ["Si", 0.6667, 1.0, 0.0983], ["Si", 0.8333, 0.3333, 0.0983], ["Si", 0.0, 0.6667, 0.0983], ["Si", 0.0, 0.1667, 0.0983], ["C", 0.1667, 0.6667, 0.1106], ["C", 0.3333, 0.0, 0.1106], ["C", 0.1667, 0.1667, 0.1106], ["C", 0.3333, 0.5, 0.1106], ["C", 0.5, 0.8333, 0.1106], ["C", 0.5, 0.3333, 0.1106], ["C", 0.6667, 0.6667, 0.1106], ["C", 0.8333, 0.0, 0.1106], ["C", 0.6667, 0.1667, 0.1106], ["C", 0.8333, 0.5, 0.1106], ["C", 0.0, 0.8333, 0.1106], ["C", 0.0, 0.3333, 0.1106], ["Si", 0.1667, 0.6667, 0.1475], ["Si", 0.3333, 0.0, 0.1475], ["Si", 0.1667, 0.1667, 0.1475], ["Si", 0.3333, 0.5, 0.1475], ["Si", 0.5, 0.8333, 0.1475], ["Si", 0.5, 0.3333, 0.1475], ["Si", 0.6667, 0.6667, 0.1475], ["Si", 0.8333, 0.0, 0.1475], ["Si", 0.6667, 0.1667, 0.1475], ["Si", 0.8333, 0.5, 0.1475], ["Si", 0.0, 0.8333, 0.1475], ["Si", 0.0, 0.3333, 0.1475], ["C", 1.0, 0.5, 0.1596], ["C", 0.1667, 0.8333, 0.1596], ["C", 0.0, 0.0, 0.1596], ["C", 0.1667, 0.3333, 0.1596], ["C", 0.3333, 0.6667, 0.1596], ["C", 0.3333, 0.1667, 0.1596], ["C", 0.5, 0.5, 0.1596], ["C", 0.6667, 0.8333, 0.1596], ["C", 0.5, 1.0, 0.1596], ["C", 0.6667, 0.3333, 0.1596], ["C", 0.8333, 0.6667, 0.1596], ["C", 0.8333, 0.1667, 0.1596], ["Si", 1.0, 0.5, 0.1966], ["Si", 0.1667, 0.8333, 0.1966], ["Si", 0.0, 0.0, 0.1966], ["Si", 0.1667, 0.3333, 0.1966], ["Si", 0.3333, 0.6667, 0.1966], ["Si", 0.3333, 0.1667, 0.1966], ["Si", 0.5, 0.5, 0.1966], ["Si", 0.6667, 0.8333, 0.1966], ["Si", 0.5, 1.0, 0.1966], ["Si", 0.6667, 0.3333, 0.1966], ["Si", 0.8333, 0.6667, 0.1966], ["Si", 0.8333, 0.1667, 0.1966], ["C", 0.1667, 0.6667, 0.2089], ["C", 0.3333, 0.0, 0.2089], ["C", 0.1667, 0.1667, 0.2089], ["C", 0.3333, 0.5, 0.2089], ["C", 0.5, 0.8333, 0.2089], ["C", 0.5, 0.3333, 0.2089], ["C", 0.6667, 0.6667, 0.2089], ["C", 0.8333, 0.0, 0.2089], ["C", 0.6667, 0.1667, 0.2089], ["C", 0.8333, 0.5, 0.2089], ["C", 0.0, 0.8333, 0.2089], ["C", 0.0, 0.3333, 0.2089], ["H", 0.1667, 0.6667, 0.2298], ["H", 0.3333, 0.0, 0.2298], ["H", 0.1667, 0.1667, 0.2298], ["H", 0.3333, 0.5, 0.2298], ["H", 0.5, 0.8333, 0.2298], ["H", 0.5, 0.3333, 0.2298], ["H", 0.6667, 0.6667, 0.2298], ["H", 0.8333, 0.0, 0.2298], ["H", 0.6667, 0.1667, 0.2298], ["H", 0.8333, 0.5, 0.2298], ["H", 0.0, 0.8333, 0.2298], ["H", 0.0, 0.3333, 0.2298], ["O", 0.9326, 0.0142, 0.6213], ["Er", 0.8662, 0.801, 0.6425], ["Er", 0.5091, 0.5045, 0.8937], ["Ca", 0.4717, 0.8259, 0.9408], ["Ca", 0.0551, 0.8965, 0.5904], ["Ca", 0.3241, 0.6815, 0.7784], ["O", 0.6703, 0.8489, 0.9673], ["Ca", 0.0595, 0.2135, 0.593], ["O", 0.185, 0.8286, 0.9675], ["O", 0.4624, 0.0235, 0.7371], ["O", 0.5875, 0.7402, 0.9094], ["Ca", 0.3704, 0.551, 0.5912], ["Er", 0.3236, 0.3345, 0.9431], ["O", 0.0504, 0.8659, 0.9015], ["O", 0.5237, 0.1073, 0.8602], ["O", 0.9307, 0.6793, 0.6185], ["O", 0.9938, 0.3815, 0.6242], ["O", 0.0331, 0.5578, 0.9085], ["O", 0.1668, 0.6967, 0.6941], ["O", 0.15, 0.3295, 0.9676], ["Ca", 0.9989, 0.7878, 0.6994], ["N", 0.5059, 0.5038, 0.9637], ["O", 0.093, 0.5739, 0.7869], ["O", 0.634, 0.3756, 0.6263], ["O", 0.1261, 0.3429, 0.7339], ["N", 0.4514, 0.9516, 0.6761], ["O", 0.3335, 0.691, 0.5667], ["O", 0.2849, 0.3384, 0.6197], ["O", 0.3001, 0.4869, 0.9119], ["O", 0.296, 0.1308, 0.5674], ["Ca", 0.356, 0.1358, 0.7124], ["N", 0.2925, 0.6985, 0.6276], ["O", 0.3468, 0.493, 0.7905], ["Ca", 0.5105, 0.1609, 0.9403], ["O", 0.8501, 0.6744, 0.9659], ["O", 0.9641, 0.4662, 0.5667], ["Ca", 0.852, 0.4819, 0.65], ["O", 0.5246, 0.0083, 0.9688], ["O", 0.8584, 0.7016, 0.566], ["O", 0.375, 0.8498, 0.9018], ["Er", 0.7134, 0.5562, 0.5926], ["Er", 0.7388, 0.9491, 0.5949], ["O", 0.8366, 0.484, 0.8502], ["Ca", 0.7867, 0.2821, 0.5939], ["Er", 0.6181, 0.3296, 0.8438], ["Er", 0.3818, 0.8356, 0.7132], ["O", 0.6905, 0.1164, 0.9225], ["O", 0.46, 0.7826, 0.8145], ["Er", 0.025, 0.1487, 0.709], ["O", 0.1457, 0.7432, 0.8612], ["Er", 0.2102, 0.4588, 0.6428], ["O", 0.1721, 0.8194, 0.5681], ["Er", 0.2369, 0.6282, 0.887], ["O", 0.4247, 0.2406, 0.6731], ["O", 0.3306, 0.6622, 0.9683], ["Ca", 0.6934, 0.1453, 0.7073], ["O", 0.7895, 0.6389, 0.6731], ["O", 0.5676, 0.209, 0.8054], ["Ca", 0.8273, 0.4702, 0.9391], ["O", 0.3621, 0.6449, 0.7329], ["Er", 0.4139, 0.5692, 0.8282], ["Ca", 0.8072, 0.0875, 0.9542], ["N", 0.5181, 0.5057, 0.5705], ["Ca", 0.5439, 0.4796, 0.6709], ["Ca", 0.2103, 0.145, 0.6514], ["Er", 0.9367, 0.6536, 0.8846], ["Ca", 0.1538, 0.5136, 0.9437], ["Ca", 0.5221, 0.8007, 0.6497], ["O", 0.6625, 0.0452, 0.6227], ["O", 0.0777, 0.8988, 0.6609], ["Ca", 0.3796, 0.8992, 0.593], ["O", 0.3945, 0.5797, 0.6737], ["O", 0.5202, 0.4677, 0.8517], ["Ca", 0.0596, 0.5681, 0.8306], ["O", 0.7736, 0.2697, 0.746], ["O", 0.6644, 0.7432, 0.618], ["Er", 0.5744, 0.216, 0.763], ["O", 0.3383, 0.0454, 0.6243], ["O", 0.4705, 0.309, 0.742], ["N", 0.6425, 0.3356, 0.5715], ["O", 0.6683, 0.3208, 0.9677], ["Ca", 0.6056, 0.9854, 0.8887], ["O", 0.8158, 0.0413, 0.6927], ["Er", 0.4385, 0.2738, 0.5946], ["Ca", 0.0565, 0.8843, 0.9445], ["Er", 0.2128, 0.5054, 0.7021], ["Ca", 0.3599, 0.43, 0.752], ["Ca", 0.096, 0.6101, 0.5959], ["O", 0.9776, 0.0108, 0.967], ["Ca", 0.9893, 0.3805, 0.7641], ["O", 0.8466, 0.154, 0.5685], ["O", 0.3256, 0.1613, 0.9664], ["O", 0.5559, 0.9895, 0.5666], ["Er", 0.5429, 0.1578, 0.6499], ["Er", 0.2445, 0.8372, 0.6541], ["O", 0.4332, 0.2936, 0.9115], ["Ca", 0.466, 0.9851, 0.8242], ["O", 0.1159, 0.0137, 0.714], ["O", 0.9774, 0.0061, 0.5666], ["N", 0.1145, 0.2997, 0.6757], ["O", 0.7329, 0.5709, 0.9096], ["Ca", 0.2644, 0.9576, 0.883], ["O", 0.7477, 0.2713, 0.6703], ["O", 0.9781, 0.4735, 0.9691], ["Ca", 0.8736, 0.1669, 0.6532], ["O", 0.2357, 0.5317, 0.8501], ["O", 0.1923, 0.369, 0.5661], ["Er", 0.678, 0.6811, 0.943]]}, "definitions": "The barrier for holes is the channel's valence edge less the insulator's, and that for electrons is the insulator's conduction edge less the channel's. By our own rule, the glass's valence edge passes over one filled level for every 20 anions, which in oxides usually puts it 0.2 to 0.7 eV under the highest, and with nitrogen can put it further. Its conduction edge passes over up to as many empty levels that are spread over fewer than ten atoms.", "run_times": ["r²SCAN and HSE06 on the channel's crystal in our DFT code (8 atoms): 8 s on 16 vCPUs (Intel Xeon).", "melt, quench and vibrations of the glass with PET-MAD, 6 runs (107 atoms): 1,813 to 2,863 s each on 4 vCPUs (AMD EPYC).", "r²SCAN relaxation of the glass in our DFT code, 6 runs (107 atoms): 202 to 1,010 s each on 16 vCPUs (Intel Xeon).", "levels of the glass in our DFT code, once with HSE06 and twice with dielectric-dependent PBE0, 6 runs (107 atoms): 439 to 686 s each on 16 vCPUs (AMD EPYC, Intel Xeon).", "melt and quench of the insulator on the channel with PET-MAD, 10 runs (276 atoms): 507 to 1,521 s each on 16 vCPUs (AMD EPYC, Intel Xeon).", "r²SCAN relaxation of the stack in our DFT code, 10 runs (372 atoms): 309 to 930 s each on 16 vCPUs (AMD EPYC, Intel Xeon)."]}